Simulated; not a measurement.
{"formula": "Y2AgSe", "space_group": "R-3m", "property": "Bader charges", "method": {"name": "r²SCAN+rVV10, with Bader's analysis of the density", "program": "our DFT code", "known_error": "In our tests on over 100 crystals, our DFT code's and VASP's mean charges of an element differed by 0.01 e in the median, and by about 0.3 e at most, in perchlorates, where our DFT code's match a calculation with all the electrons."}, "notes": ["A Bader charge is not an oxidation state: in a salt it's usually smaller, and in an alloy it also counts how the atoms share the space.", "Our own script averages the atoms' charges, and gives any maximum of the density on a bond between two like atoms of a non-metal or metalloid to those atoms.", "Electrons between the atoms, as in an electride, count as an atom's unless the density has a maximum there."], "caution": "The crystal's structure or ground state is in some doubt; see the notes after the results.", "structure": {"cell": {"a": 3.973, "c": 21.914}, "sites": [["Y", "6c", 0, 0, 0.247], ["Ag", "3a", 0, 0, 0], ["Se", "3b", 0, 0, 0.5]], "relaxed_in": "r²SCAN+rVV10", "starting_structure": "a calculated one from the Alexandria database"}, "values": {"mean_charges_e": {"Y": 1.7, "Ag": -1.8, "Se": -1.59}, "mean_basin_volumes_Å3": {"Y": 16.7, "Ag": 35.3, "Se": 31.2}}, "ground_state": {"method": "r²SCAN+rVV10", "program": "our DFT code", "energy_above_hull_meV_per_atom": 93, "magnetic_order": "none"}, "notes_on_the_results": {"notes": ["The remaining notes are on the crystal's structure and ground state.", "The crystal lies 93 meV per atom above another structure of this formula, one from Alexandria in space group Cmcm."]}, "run_times": {"this_property": ["Our DFT code, r²SCAN+rVV10 single point with Bader charges (4 atoms, 2,646 k-points): 36 s on 4 vCPUs (Intel Xeon)."]}}